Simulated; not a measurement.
{"title": "A matched pair for the selective deposition of TiN: TiI₄, with aniline as the inhibitor, on Cu(111) and on SiOCH", "precursor": "TiI₄ [titanium tetraiodide]", "inhibitor": "aniline", "co-reactant": "NH₃ [ammonia]", "series": ["Selective deposition: each precursor, after aniline, on two surfaces. The first is bare Cu(111), and the second is methylated amorphous SiO₂ (a model of SiOCH), with 2.8 Si–CH₃ and 1.4 OH per nm²"], "method": "Plane-wave PAW DFT, on periodic slabs. Learned potentials quenched any glass and proposed the poses and paths, and r²SCAN+rVV10 refined the lowest, so it gives the structures, bond lengths and charges. The other functionals' energies are single points on those structures, with hybrids only where the slab has a gap. A lower pose or path may exist, and only a few sorts of first reaction were searched. On a layer those were up to three sorts at what is left of the surface, and one attack on the inhibitor.", "known_errors": "Such calculations failed our test of whether they predict a measured selectivity. A kinetic rule, which we fixed beforehand, turned their energies into a call of growth on one surface, on the other, or with no selectivity. It was right for 22 of 50 published cases (44%), where always saying “no selectivity” is right for 25. Of the 25 selective cases it got 6 and had 3 backwards, and it called 9 of the other 25 selective. Where all the functionals agreed it was right for 19 of 38. On 24 further cases it got 11, as does that same guess. This tests the slabs, the energies and that rule together, and says nothing of any one energy's accuracy. The simpler comparisons of rates that are given here weren't tested themselves, and neither they nor the methods' agreement should be read as a forecast of whether or where a film grows. Each surface is one small, ideal patch, which is taken to stay as it is. A rate is that of the most reactive site that was found, however scarce, so a face with few such sites can seem as reactive as one with many. Steps, grain boundaries, dirt, later reactions, the precursor's decomposition in the gas and the growth of nuclei are left out, so a ratio of first steps' rates isn't a film's selectivity. This method's transition states missed our check against measurements: r²SCAN+rVV10 put 18 of 19, mostly of small molecules on silicon and metals, lower against the gas than experiments do, and was off by 0.38 eV on average (76% of their mean size, or 3.7 decades in a rate at 250 °C), and rev-vdW-DF2 by 0.30 eV (59%). A second check judged r²SCAN+rVV10's mean errors by pass marks that we fixed beforehand. Its measurements are mostly of small molecules, and its desorptions mostly of weakly bound ones, near 200 K. The 55 free-energy barriers to desorption from metals were 22% off, mostly too high, which passes, but is no better than guessing one value for all (rev-vdW-DF2 was 30% off, mostly too low, and misses). Without Au and Ag r²SCAN+rVV10's error is 32%, which would miss. The 31 on bare oxides and graphite were 18% off, which passes (rev-vdW-DF2 was 29% off, and misses). The 20 prefactors of desorption were 1.5 decades off, mostly too high, which only just passes, but is no better than guessing one value for all. The 16 free-energy barriers to a first reaction on metals were 26% off, mostly too low, which misses (rev-vdW-DF2 was 26% off, mostly too low, and misses). The 14 free-energy barriers to a layer's decomposition on metals were 51% off, mostly too high, which misses, and is no better than guessing one value for all (rev-vdW-DF2 was 50% off, and misses). The worst was four times too high, in a perfect layer that left its fragments no free site, and 3 more layers gave no value. The 10 chances that a precursor reacts at a collision were 4.2 decades off, too high in 8, which misses, and is no better than guessing one value for all (rev-vdW-DF2 was 4.0 decades off, too high in 8, and misses). About half of those references are our estimates from the dose that saturates a face, whereas the calculation is for its best site. The 12 chances that H₂ or CH₄ reacts at a collision with a metal were 1.6 decades off, too high in 12, which passes (rev-vdW-DF2 was 1.0 decades off, too high in 10, and passes). The 43 full layers' densities were 27% off, which misses. On metals the outcome was right for 42 of 43 molecules that react on heating, and 18 of 27 that leave whole, which misses. Another 5 of its slowest cases hadn't ended. No rate was checked for a precursor of Mo, Ru or Hf, on a native oxide, or for any precursor on a layer. The SiOCH slab may not be in its lowest form. ", "definitions": "Energies are electronic ones, in eV, with no zero-point term. A binding energy, a top and a reaction energy count from the surface and the molecule apart, and are negative where they lie lower. A reaction's top is its highest saddle, or what stands in for one, and its products may lie higher still. Its barrier is that top above the whole molecule's bound state, as it's given. No barrier was searched between that state and the gas or a path's start, so the desorption barrier is taken as the binding's size. A reaction's values are those of the site where its path was followed, and its product may lie lower at another. A table of the fastest reaction's rates takes each method's own fastest at each temperature. But on a layer each reaction's way in from the gas was followed too, and gives the top where it's the harder step. A layer's loss counts from the intact layer, with any co-reactant apart. It's that of one of the better-held molecules, so a weaker one may go sooner, and the last ones later. A method that has no value for it is given r²SCAN+rVV10's in the fates. Those and the uptakes are a freshly dosed layer's, before any co-reactant. A star marks what is bound to the surface, and ·H a molecule or ligand that has taken up a hydrogen.", "rates": {"about": "Rates are by transition-state theory, from each named method's energies on r²SCAN+rVV10's structures, with a value for each temperature. The spread is the range of the methods' logarithms. rev-vdW-DF2 and optB88-vdW are close kin, so their agreement shows little. Gases are ideal, with their translation, rigid rotation, symmetry number and spin. Calculated vibrations are r²SCAN+rVV10's harmonic ones, of the whole molecule and of the surface's light atoms that it engages. A small imaginary one counts as real, and any under 50 cm⁻¹ is raised to that. Vibrations from the clean face are r²SCAN+rVV10's harmonic ones for the same sort of state without the inhibitor, so they leave out any entropy that crowding takes. Estimated vibrations come from a rule of ours, which turns a gas's rigid motions into soft vibrations and is fitted to calculated ones, so their prefactors are only typical ones. On 919 calculated states, most of them outside that fit, it misses the free energy's thermal part by 12% on average (about 13-fold in a rate at 280 °C), and by far more with bulky ligands, so it's shifted to match a like calculated state where there is one. Every site is taken to cover 0.2 nm², to match the calculated one, to ignore its neighbours and to trap each molecule that strikes it while it's empty. Desorption follows from that by detailed balance. “At once” marks a constant over kT/h, about 10¹³ s⁻¹, where this theory fails and no spread is given. A reaction's rate is how fast an unreacted site is converted for good, if that were its only reaction. A product can fall back until its by-product leaves, or until a further step uses it up, which is assumed to take a second. Only the time that a site spends unreacted is counted, so a rate can exceed that step's. A layer's group that leaves as a molecule counts as lost only once it's in the gas. An H atom that splits off an arriving molecule on a metal is assumed not to return. The rate includes the wait for a molecule, so it can't exceed the collisions, and methods that all reach that limit may still differ on the barrier. Tunnelling, other conformers and a weakly bound molecule's free gliding are left out, so the spread isn't the whole error. These are single steps on an ideal face, and not rates of growth.", "celsius": [250, 400, 550], "pressures_Pa": {"precursor": 10, "inhibitor": 100, "co-reactant": 100}}, "surfaces": {"Cu(111)": {"is": "bare Cu(111)", "work_function_eV": {"r²SCAN+rVV10": 4.93}}, "SiOCH": {"is": "methylated amorphous SiO₂ (a model of SiOCH), with 2.8 Si–CH₃ and 1.4 OH per nm²", "note": "This is one patch of 1.5 nm² of one glass, whose sites differ from each other and from other patches'. It has strained small rings, and hollows about 5 Å deep. Its methyls are all on top, where a real low-k film also has them inside, and often pores.", "slab's_band_edges_from_the_vacuum_eV": {"r²SCAN+rVV10": {"highest_filled": -7.73, "lowest_empty": -1.43}, "HSE06-D3(BJ)": {"highest_filled": -8.57, "lowest_empty": -1.24}}}}, "precursor_on_the_clean_surfaces": {"Cu(111)": {"cell": "0.88 nm², 64 atoms before the gas, 4×4 k-points and 510 eV", "whole_molecule": {"held_by": "3 bonds between its Ti and the face's Cu and 9 bonds between its I and the face's Cu", "shortest_distances_Å": {"its Ti to the face's Cu": 2.45, "its I to the face's Cu": 2.67}, "its_most_stretched_bond": "Ti–I, by 16%", "bader_charge_of_the_bound_molecule_e": -0.41, "binding_energy_eV": {"r²SCAN+rVV10": -3.23, "rev-vdW-DF2": -2.26, "optB88-vdW": -2.21, "spread": "1.02 eV (32%)"}, "vibrations": "calculated", "desorption": {"log10_prefactor_per_second_at_400_C": 16.7, "log10_rate_constant_per_second": {"r²SCAN+rVV10": [-13.2, -6.5, -2.3], "rev-vdW-DF2": [-3.8, 0.8, 3.6], "optB88-vdW": [-3.3, 1.2, 4.0], "spread": [9.9, 7.7, 6.3]}}}, "fastest_reaction_by_r²SCAN+rVV10_at_400_C": {"equation": "TiI₄ → TiI₃* + I*", "doubts": ["Some of these results are doubtful; see the notes after them."], "sort": "scission of its Ti–I bond", "lengths_at_its_top_Å": {"Ti–I, parting": 3.94}, "bader_charge_of_the_gas's_atoms_at_its_end_e": -0.23, "reaction_energy_eV": {"r²SCAN+rVV10": -3.08, "rev-vdW-DF2": -2.32, "optB88-vdW": -2.29, "spread": "0.79 eV (26%)"}, "vibrations": "calculated", "log10_prefactor_per_second_at_400_C": 12.4, "notes_on_the_results": {"doubts": ["By r²SCAN+rVV10 at 400 °C its product mostly falls back, so its rate rests on the assumed further step, and would be higher if that is quicker, as when its parts move apart on the metal or one of them desorbs."]}}}, "SiOCH": {"cell": "1.45 nm², 109 atoms before the gas, 1×1 k-points and 540 eV", "whole_molecule": {"held_by": "no bond or hydrogen bond, going by distances", "shortest_distances_Å": {"its I to the face's H": 2.91}, "bader_charge_of_the_bound_molecule_e": 0.06, "binding_energy_eV": {"r²SCAN+rVV10": -0.6, "rev-vdW-DF2": -0.54, "optB88-vdW": -0.79, "HSE06-D3(BJ)": -0.92, "ωB97M-V": -0.69, "spread": "0.38 eV (63%)"}, "vibrations": "calculated", "desorption": {"log10_rate_constant_per_second": {"r²SCAN+rVV10": [12.6, "at once", "at once"], "rev-vdW-DF2": ["at once", "at once", "at once"], "optB88-vdW": [10.8, 12.2, 13.1], "HSE06-D3(BJ)": [9.6, 11.3, 12.3], "ωB97M-V": [11.8, 13.0, "at once"]}}}, "fastest_reaction_by_r²SCAN+rVV10_at_400_C": {"equation": "O–H* + TiI₄ → O–TiI₃* + HI", "sort": "exchange of its I with the face's O–H", "lengths_at_its_top_Å": {"O–H, parting": 1.27, "H–I, forming": 1.84, "Ti–O, forming": 1.9}, "reaction_energy_with_the_by_product_in_the_gas_eV": {"r²SCAN+rVV10": -0.45, "rev-vdW-DF2": -0.43, "optB88-vdW": -0.62, "HSE06-D3(BJ)": -0.72, "ωB97M-V": -0.68, "spread": "0.29 eV (64%)"}, "desorption_barrier_of_the_by_product_eV": {"r²SCAN+rVV10": 0.22, "rev-vdW-DF2": 0.19, "optB88-vdW": 0.28, "HSE06-D3(BJ)": 0.31, "ωB97M-V": 0.26, "spread": "0.12 eV (55%)"}, "vibrations": "calculated", "log10_prefactor_per_second_at_400_C": 12.3}}}, "inhibitor_on_the_clean_surfaces": {"Cu(111)": {"cell": "0.88 nm², 64 atoms before the gas, 4×4 k-points and 510 eV", "whole_molecule": {"held_by": "1 bond between its N and the face's Cu", "shortest_distances_Å": {"its N to the face's Cu": 2.21}, "bader_charge_of_the_bound_molecule_e": 0.06, "binding_energy_eV": {"r²SCAN+rVV10": -1.18, "rev-vdW-DF2": -0.86, "optB88-vdW": -0.96, "spread": "0.32 eV (27%)"}, "vibrations": "calculated", "desorption": {"log10_prefactor_per_second_at_400_C": 16.9, "log10_rate_constant_per_second": {"r²SCAN+rVV10": [6.8, 9.1, 10.5], "rev-vdW-DF2": [9.8, 11.4, 12.4], "optB88-vdW": [8.9, 10.7, 11.8], "spread": [3.0, 2.3, 1.9]}}}, "fastest_reaction_by_r²SCAN+rVV10_at_400_C": {"equation": "aniline → NHPh* + H*, by N–H scission", "doubts": ["Some of these results are doubtful; see the notes after them."], "sort": "scission of its N–H bond", "lengths_at_its_top_Å": {"N–H, parting": 1.62}, "bader_charge_of_the_gas's_atoms_at_its_end_e": -0.78, "vibrations": "calculated", "log10_prefactor_per_second_at_400_C": 12.7, "notes_on_the_results": {"doubts": ["By r²SCAN+rVV10 at 400 °C its H could return within a second, so its rate holds only if that H is carried off.", "Its reaction energy is that of a lower form of the product, to which no way was calculated."]}}, "other_reactions": [{"equation": "aniline → C₆H₆N* + H*, by C–H scission"}]}, "SiOCH": {"cell": "1.45 nm², 109 atoms before the gas, 1×1 k-points and 540 eV", "whole_molecule": {"held_by": "1 hydrogen bond between its N and the face's H and 1 hydrogen bond between its H and the face's O", "shortest_distances_Å": {"its N to the face's H": 1.87, "its H to the face's O": 2.24}, "bader_charge_of_the_bound_molecule_e": 0.06, "binding_energy_eV": {"r²SCAN+rVV10": -0.93, "rev-vdW-DF2": -0.91, "optB88-vdW": -1.13, "HSE06-D3(BJ)": -1.05, "ωB97M-V": -0.98, "spread": "0.22 eV (24%)"}, "vibrations": "calculated", "desorption": {"log10_prefactor_per_second_at_400_C": 17.3, "log10_rate_constant_per_second": {"r²SCAN+rVV10": [9.7, 11.4, 12.5], "rev-vdW-DF2": [9.9, 11.6, 12.6], "optB88-vdW": [7.8, 9.9, 11.2], "HSE06-D3(BJ)": [8.5, 10.5, 11.7], "ωB97M-V": [9.2, 11.0, 12.2], "spread": [2.1, 1.7, 1.4]}}}, "fastest_reaction_by_r²SCAN+rVV10_at_400_C": {"equation": "OH* + aniline → NHPh* + H₂O", "sort": "condensation of its N–H with the face's O–H group", "lengths_at_its_top_Å": {"N–H, parting": 1.3, "Si–O, parting": 1.95, "H–O, forming": 1.21, "Si–N, forming": 1.84}, "reaction_energy_with_the_by_product_in_the_gas_eV": {"r²SCAN+rVV10": 0.24, "rev-vdW-DF2": 0.23, "optB88-vdW": 0.06, "HSE06-D3(BJ)": 0.08, "ωB97M-V": 0.11, "spread": "0.18 eV (75%)"}, "desorption_barrier_of_the_by_product_eV": {"r²SCAN+rVV10": 0.45, "rev-vdW-DF2": 0.4, "optB88-vdW": 0.45, "HSE06-D3(BJ)": 0.42, "ωB97M-V": 0.41, "spread": "0.05 eV (11%)"}, "vibrations": "calculated and estimated", "log10_prefactor_per_second_at_400_C": 11.9}, "other_reactions": [{"equation": "aniline → NHPh* + H*, by N–H scission, opening one of the face's Si–O bonds", "notes_on_the_results": {"doubts": ["At 400 °C its product mostly falls back."]}}]}}, "inhibitor_layers": {"Cu(111)": {"form": "a layer of C₆H₆N from aniline, held by N–Cu bonds (aniline → C₆H₆N* + ½ H₂)", "height_Å": 6.4, "bonds_to_the_face": {"N–Cu": {"for_each_molecule": 2.0, "mean_Å": 2.04}}, "share_of_the_face_hidden_from_above": 1.0, "widest_opening_from_above_Å": 0.1, "widest_opening_with_one_missing_Å": 1.8, "energy_of_adding_the_first_eV": {"r²SCAN+rVV10": -0.46, "rev-vdW-DF2": -0.1, "optB88-vdW": -0.18, "spread": "0.36 eV (78%)"}, "loss_by_NH₃": {"equation": "C₆H₆N* + NH₃ → aniline + NH₂*", "doubts": ["Some of these results are doubtful; see the notes after them."], "reaction_energy_with_the_by_product_in_the_gas_eV": {"r²SCAN+rVV10": 0.38, "rev-vdW-DF2": 0.26, "optB88-vdW": 0.44, "spread": "0.18 eV (47%)"}, "vibrations": "calculated", "log10_rate_per_molecule_per_second": {"r²SCAN+rVV10": [-3.5, -2.1, -1.1], "rev-vdW-DF2": [-3.8, -2.3, -1.3], "optB88-vdW": [-3.4, -2.0, -1.1], "spread": [0.4, 0.3, 0.2]}, "notes_on_the_results": {"doubts": ["The layer is crowded, in that its weakest molecule gains 0.6 eV less than a lone one in r²SCAN+rVV10. Any one molecule's loss can relieve that, so a fast loss may only thin the layer."]}}, "notes_on_the_results": {"doubts": ["At 200 °C, with the inhibitor at 100 Pa and what it gives off at 0.1 Pa, this layer's free energy is about 1.2 eV a cell above that of the clean face, by r²SCAN+rVV10 and a lone molecule's thermal terms. So it would fill only with more of the inhibitor, or less of that gas."]}}, "SiOCH": {"form": "a layer of C₆H₆N and H from aniline, held by N–Si bonds, in which each molecule has opened one of the face's own bonds (aniline → C₆H₆N* + H*)", "doubts": ["Some of these results are doubtful; see the notes after them."], "height_Å": 5.3, "bonds_to_the_face": {"N–Si": {"for_each_molecule": 1.0, "mean_Å": 1.73}}, "hydrogen_bonds": {"the face's O–H to its N": {"for_each_molecule": 0.2, "mean_Å": 1.81}}, "share_of_the_face_hidden_from_above": 0.88, "widest_opening_from_above_Å": 2.2, "widest_opening_with_one_missing_Å": 3.1, "face's_protons_left_in_the_cell": {"O–H": 8}, "energy_of_adding_the_first_eV": {"r²SCAN+rVV10": -0.95, "rev-vdW-DF2": -0.88, "optB88-vdW": -1.04, "HSE06-D3(BJ)": -1.04, "ωB97M-V": -0.98, "spread": "0.16 eV (17%)"}, "notes_on_the_results": {"doubts": ["By r²SCAN+rVV10 this form wouldn't be taken up in 100 s at 100 Pa and then stay for a second, between 100 and 300 °C, so the layer may not form.", "Its first molecule's energy is -0.95 eV in r²SCAN+rVV10, where the separate calculation of its reactions on the clean face gave -0.54, at another site or in another pose or cell.", "The layer with a hole lies 0.5 eV above the best packing of as many molecules, and one of its face's atoms is 3.3 Å from its place on the clean face. So the hole may be more reactive than a site that was never filled."]}}}, "precursor_on_a_full_layer": {"Cu(111)": {"note": "These take the layer as given, though r²SCAN+rVV10 doesn't show it to stay at 400 or 550 °C.", "cell": "1.48 nm², with 212 atoms in the slab and its layer, 2×2 k-points and a cutoff of 510 eV", "whole_molecule": {"held_by": "no bond or hydrogen bond, going by distances", "shortest_distances_Å": {"its I to an inhibitor's H": 3.18}, "height_of_its_Ti_above_the_undisturbed_layer's_highest_heavy_atom_Å": 4.2, "bader_charge_of_the_bound_molecule_e": -0.16, "binding_energy_eV": {"r²SCAN+rVV10": -0.47, "rev-vdW-DF2": -0.45, "optB88-vdW": -0.63, "spread": "0.18 eV (38%)"}, "vibrations": "estimated", "desorption": {"log10_rate_constant_per_second": {"r²SCAN+rVV10": ["at once", "at once", "at once"], "rev-vdW-DF2": ["at once", "at once", "at once"], "optB88-vdW": [12.7, "at once", "at once"]}}}}, "SiOCH": "It wasn't calculated, since this layer isn't shown to stay at any of these temperatures, by any of the methods."}, "precursor_on_a_layer_with_one_molecule_missing": {"Cu(111)": {"note": "These take the layer as given, though r²SCAN+rVV10 doesn't show it to stay at 400 or 550 °C.", "cell": "1.48 nm², with 199 atoms in the slab and its layer, 2×2 k-points and a cutoff of 510 eV", "whole_molecule": {"held_by": "no bond or hydrogen bond, going by distances", "shortest_distances_Å": {"its I to an inhibitor's H": 3.04}, "height_of_its_Ti_above_the_undisturbed_layer's_highest_heavy_atom_Å": 3.9, "bader_charge_of_the_bound_molecule_e": -0.14, "binding_energy_eV": {"r²SCAN+rVV10": -0.47, "rev-vdW-DF2": -0.44, "optB88-vdW": -0.64, "spread": "0.20 eV (43%)"}, "vibrations": "estimated", "desorption": {"log10_rate_constant_per_second": {"r²SCAN+rVV10": ["at once", "at once", "at once"], "rev-vdW-DF2": ["at once", "at once", "at once"], "optB88-vdW": [12.5, "at once", "at once"]}}}, "fastest_reaction_by_r²SCAN+rVV10_at_400_C": {"equation": "TiI₄ → TiI₃* + I*", "doubts": ["Some of these results are doubtful; see the notes after them."], "sort": "scission of its Ti–I bond", "lengths_at_its_top_Å": {"Ti–I, parting": 2.99}, "reaction_energy_eV": {"r²SCAN+rVV10": -0.77, "rev-vdW-DF2": -0.28, "optB88-vdW": -0.44, "spread": "0.49 eV (64%)"}, "vibrations": "from the clean face and estimated", "log10_prefactor_per_second_at_400_C": 13.1, "notes_on_the_results": {"doubts": ["By r²SCAN+rVV10 at 400 °C its product mostly falls back, so its rate rests on the assumed further step, and would be higher if that is quicker, as when its parts move apart on the metal or one of them desorbs."]}}}, "SiOCH": "It wasn't calculated, since this layer isn't shown to stay at any of these temperatures, by any of the methods."}, "comparison": {"about": "These are calculated steps on ideal slabs, and no forecast of whether or where a film grows, even where the methods agree. A rule that we built on such steps called 22 of 50 published cases of selective deposition rightly (44%), where always saying “no selectivity” gets 25. What follows comes from the same states as the rates above. The precursor's uptake is how often an empty site gains it for at least a second. Where the bound molecule stays that long, every collision is assumed to count, less any that a calculated saddle before that state turns back. Otherwise it's the collisions times the chance of its likeliest reaction that leaves its central atom there. It has a range where a product can fall back or carry that atom off, or where the whole molecule, if it ignored its neighbours, would fill most sites but leaves within a second, as the further step that uses that state up takes a second or no time. Where r²SCAN+rVV10 has a by-product leave within that second, its calculated exit is the further step, and gives no range. By our own criterion the inhibitor stays where a lone molecule takes the layer's form within 100 s at 100 Pa, and then can't return to the gas within a second. A form that loses an H to a metal, or an acidic one to a bare metallic nitride's N or a metal's adsorbed O (whose hop to the metal is assumed), stays instead unless it's over 0.2 eV uphill in free energy, with that H adsorbed or gone as H₂ at 0.1 Pa, and always where we lack the H's energy. The layer is then taken to be complete, unless heat removes one of its molecules, or takes one over the top of a scission on a metal (other than a β hydrogen's), within a second, which may only thin it, and the precursor then has no rate. Nor has it where a form that wouldn't last crosses such a top, or loses one of two fragments other than H, sooner than it returns to the gas. Otherwise, where no form stays the surface is taken to be clean, though a few molecules may still break there, and where only another form does, whose layer wasn't calculated, the precursor has no rate. A layer is full by our own cut-off on what a further molecule gains, and a missing molecule's site is as it was before the inhibitor came. Further bonds, cross-links and reactions of a molecule's leftover ligands are left out, and only a few sorts of loss were searched. A form that has given off a by-product is assumed not to return, though on a hydroxylated oxide it might, by taking a neighbouring OH's proton.", "the_inhibitor's_fate": {"Cu(111)": {"note": "These leave out its decomposition, which has no calculated rate.", "r²SCAN+rVV10": ["stays only if its by-product can't return", "doesn't stay", "doesn't stay"], "rev-vdW-DF2": ["doesn't stay", "doesn't stay", "doesn't stay"], "optB88-vdW": ["doesn't stay", "doesn't stay", "doesn't stay"]}, "SiOCH": {"r²SCAN+rVV10": ["doesn't stay by the paths that were found", "doesn't stay", "doesn't stay"], "rev-vdW-DF2": ["doesn't stay by the paths that were found", "doesn't stay", "doesn't stay"], "optB88-vdW": ["doesn't stay by the paths that were found", "doesn't stay", "doesn't stay"], "HSE06-D3(BJ)": ["doesn't stay by the paths that were found", "doesn't stay", "doesn't stay"], "ωB97M-V": ["doesn't stay by the paths that were found", "doesn't stay", "doesn't stay"]}}, "log10_of_the_precursor's_uptake_on_Cu(111)_over_that_on_SiOCH": {"without the inhibitor": {"r²SCAN+rVV10": [3.6, 3.9, 4.0], "rev-vdW-DF2": [4.2, 3.9, "1.3 to 4.4"], "optB88-vdW": [1.9, 2.0, "-0.4 to 2.9"], "spread": [2.3, 1.9, 4.4]}}, "at_400_C": {"the inhibitor": "By r²SCAN+rVV10, on Cu(111) the inhibitor doesn't stay, and on SiOCH it doesn't stay.", "without the inhibitor": "By r²SCAN+rVV10, on Cu(111) the precursor binds by 3.2 eV and stays, and is assumed to be taken up at every collision, which is an upper limit, as any barrier on its way in is left out. On SiOCH the precursor is taken up by reacting (O–H* + TiI₄ → O–TiI₃* + HI), at about 10^0 s⁻¹. Its calculated uptake is at least tenfold faster on Cu(111) by all 3 methods. It's over 1 s⁻¹ on both by r²SCAN+rVV10 and optB88-vdW."}}, "run_times": {"about": "Measured hours of all the calculations that this pair draws on, most of which other records share. A card is a GPU.", "programs": ["dft", "dft", "PET-MAD-S 1.6.0", "dft-python", "simple-dftd3 1.7"], "r²SCAN+rVV10": {"core_hours": 1633.42}, "rev-vdW-DF2": {"core_hours": 149.53}, "optB88-vdW": {"core_hours": 126.56}, "HSE06-D3(BJ)": {"core_hours": 5.92, "card_hours": 0.08}, "ωB97M-V": {"core_hours": 25.43, "card_hours": 0.16}, "searches, and other runs": {"core_hours": 531.59, "card_hours": 0.2}}}